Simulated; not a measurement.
{"formula": "NH4HS2O7", "space_group": "P2_1/c", "property": "effective masses", "method": {"name": "r²SCAN+rVV10 without spin–orbit coupling or phonons, as the bare bands' conductivity masses, averaged over each edge's carriers at 300 K", "program": "The DFT code and BoltzTraP2 26.3.1"}, "notes": ["A carrier's mass is the harmonic mean over directions.", "The distance to the next band is the least at one k-point, among the states within 0.1 eV of the edge.", "A density-of-states mass gives the effective density of states at 300 K, and can lie under the conductivity mass where a band isn't parabolic.", "Coordinates of k are in the reciprocal axes of the conventional cell.", "The remaining notes are on the crystal's structure and ground state.", "In a crystal of molecules, the gap in r²SCAN+rVV10 was typically 35 to 45% narrower than by G₀W₀ in our tests."], "caution": "Some of these results are doubtful; see the notes after them.", "structure": {"cell": {"a": 7.222, "b": 10.592, "c": 8.425, "beta": 106.75}, "sites": [["N", "4e", 0.1677, 0.2064, 0.0354], ["H", "4e", 0.086, 0.2569, 0.6056], ["H", "4e", 0.0855, 0.1477, 0.9463], ["H", "4e", 0.2145, 0.2207, 0.4769], ["H", "4e", 0.2832, 0.1592, 0.1103], ["H", "4e", 0.3909, 0.5472, 0.2135], ["S", "4e", 0.1826, 0.5581, 0.8895], ["S", "4e", 0.4137, 0.6041, 0.6702], ["O", "4e", 0.0176, 0.6268, 0.7896], ["O", "4e", 0.1939, 0.0726, 0.3471], ["O", "4e", 0.2263, 0.5866, 0.0647], ["O", "4e", 0.2356, 0.6018, 0.5413], ["O", "4e", 0.3753, 0.6263, 0.8465], ["O", "4e", 0.4397, 0.194, 0.8301], ["O", "4e", 0.4946, 0.032, 0.1839]], "relaxed_in": "r²SCAN+rVV10", "starting_structure": "a calculated one from the Materials Project"}, "values": {"electron_mass_mₑ": 0.62, "electron_masses_by_direction_mₑ": {"at 6° from [10−1]": 0.54, "along b": 0.66, "at 3° from [101]": 0.67}, "electron_density_of_states_mass_mₑ": 0.61, "effective_density_of_conduction_states_at_300_K_per_cm3": 1.2e+19, "conduction_bottom_at": "Γ", "distance_to_the_next_conduction_band_eV": 0.7, "hole_mass_mₑ": 24, "hole_masses_by_direction_mₑ": {"along b": 18, "at 8° from the normal to the ab plane": 26, "at 8° from a": 31}, "hole_density_of_states_mass_mₑ": 15, "effective_density_of_valence_states_at_300_K_per_cm3": 1.5e+21, "valence_top_at": "near k = (0.17, 0, 0.16)", "distance_to_the_next_valence_band_eV": 0.0}, "ground_state": {"method": "r²SCAN+rVV10", "program": "dft", "energy_above_hull_meV_per_atom": 4, "magnetic_order": "none"}, "notes_on_the_results": {"notes": ["The valence band comes within 0.02 eV of its top at Γ too.", "A check of the slopes at some points suggests that the interpolation makes the holes about 11% too heavy."], "on_the_method": {"known_error": "We have no test on crystals of molecules or on bands as narrow as its holes', whose masses depend strongly on the functional, and whose real carriers often hop as small polarons."}}, "run_times": {"this_property": ["r²SCAN+rVV10 single point with band energies, 6 runs (60 atoms, 20 k-points): from 6 s (bands at 1 k-point) to 71 s (bands at 320 k-points) on 16 vCPUs, summing to 3.3 min.", "BoltzTraP2, band interpolation and Boltzmann transport (60 atoms, 10 bands, 326 irreducible k-points): 3 s on 4 vCPUs (Intel Xeon).", "Together these used 54 vCPU-minutes."]}}